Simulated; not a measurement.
{"film": "amorphous In–Ga–Zn oxide (In:Ga:Zn = 10:1:1)", "defect": "one added H", "method": "Plane-wave PAW DFT in VASP 6.6.1, with the potentials In_d, Ga_d_GW, Zn, O and H, at 450 eV, in a periodic amorphous cell of about 72 metal atoms, made self-consistent at the one k-point (¼, ¼, ¼). Each run begins with a rough one in PBEsol, which in a charged cell gives a BRMIX warning, as it starts from neutral atoms. Every run is a single point at a structure that r²SCAN relaxed in our DFT code, in a cell that a learned potential had quenched. A defect's structure is a minimum from a search about one site. It needn't be the lowest there, nor its charge the stable one. The cell has one defect for about 100 O, and a uniform background cancels any charge. Its O are matched to the perfect film's by the least movement, which also names any vacant site, and a distance from the defect is from the nearest of that site and its H. r²SCAN and LAK are meta-GGAs, and HSE06 is a screened hybrid. A shift is a core electron's binding energy, as XPS sees it, less its element's mean in the perfect cell. An initial-state shift has no hole, and is that of the depth of r²SCAN's 1s level, for the metals too. A shift with the hole comes from the cost in total energy of taking an electron from one atom's O 1s, In 3d, Ga 2p or Zn 2p shell and out of the cell, while the valence electrons relax, without spin, and the atoms and the other core electrons are held. That cost less the 1s level's depth is set against its mean over eight O, or two atoms of that metal, drawn at random from the perfect cell, and the difference is added to the initial-state shift. A defect's cell is aligned with the perfect one on the levels of the half of the atoms that lie furthest from the defect. The atoms described are any hydroxyl's O, the nearest metal to any H on metal and, where electrons are trapped, the nearby metal or pair of metals whose spheres gain most s electrons in r²SCAN. Beside an H, those must also match the metals that hold the electrons in our DFT code. If that leaves no O or no metal, the most changed one is added, which is that within 4 Å whose 1s level the defect moves most, up or down. In, Ga and Zn count as bonded to O within 2.65, 2.35 and 2.5 Å, and to H within 2.45, 2.2 and 2.25, and H to O within 1.3.", "film's_making": "The film is modelled by 7 cubic, periodic and stoichiometric cells of 177 atoms, with no surface and no hydrogen of their own. A learned potential cooled each from a melt, at 30 K/ps from 1,900 to 700 K, at no pressure. Most compositions were cooled more slowly, but those like this one then tend to crystallise. 1 more of this film's cells was dropped for beginning to crystallise. r²SCAN relaxed the cells to zero pressure, though a cube keeps a shear stress of about 1 GPa, and aged them: it put a vacancy (neutral, and +2) or a proton at each O, or a hydride beside each metal atom, relaxed, undid that and relaxed again, and kept any form that was over 0.04 eV lower with no O–O or metal–metal bond. A wider search can still find lower ones. A sputtered or ALD film isn't made so, and its structure may differ.", "known_errors": "An initial-state shift can have the wrong sign beside a defect: in our first 450 or so defects, r²SCAN's hole added 0.4 to 1.0 eV at a hydroxyl, and took 0.3 to 1.0 eV from a metal with trapped electrons, 0.2 ± 0.1 from a hydride's metal and 0.1 ± 0.2 from an O beside a vacancy. Beside a charged defect that was alone, with no free carriers, the shifts would be roughly 0.2 eV higher for each positive charge and lower for each negative one, which can be 100% of them, and that isn't added. The few drawn atoms leave the zero of the shifts with a hole unsure by about 0.04 eV, or 8% of a shift of 0.5 eV. In five defects' cells, a cutoff of 600 eV or four k-points moved r²SCAN's shifts by at most 0.01 eV, or 2% of their mean size. Between gases, such shifts were within about 5% of those of PySCF with all electrons, though each metal had only two or three gases. No larger cell was tried, and no second code has repeated a film.", "lab_check": "Against hydroxyls' measured O 1s shifts in eight crystalline hydroxides and oxyhydroxides, r²SCAN's were 14% (0.16 eV) off on average, mostly too small, which passes our bar of 25%. LAK's and HSE06's were 12% off. In amorphous InGaZnO₄, ZnGa₂O₄ and ZnAl₂O₄, seven separations of O 1s from a metal's line, less the same in that metal's own oxide, were 92% (0.23 eV) off in r²SCAN, which misses that bar, though the sources themselves scatter by 0.1 to 0.3 eV. The shifts of metal–metal bonds in GaSe and InSe had the right sign and were 33% too small, but are too few for a test. No shift at a vacancy or a hydride was checked.", "series": "XPS shifts: added H atoms in amorphous In–Ga–Zn oxide (In:Ga:Zn = 10:1:1)", "cell": {"name": "cell 2, site 141", "atoms_with_no_defect": "In60 Ga6 Zn6 O105", "side_Å": 13.31, "film's_density_g/cm³": 6.57}, "charge": "−1", "hydrogen_is": "a hydroxyl", "atoms_within_4_Å_of_the_defect_or_described_below,_by_their_numbers_in_this_cell,_xyz_in_Å": "H 177: 0.00 0.00 0.00; O 137: -0.50 0.61 -0.63; O 84: 0.88 -0.83 1.06; In 15: -1.30 2.13 0.54; O 116: -0.13 -2.04 -1.58; In 8: -1.71 -0.59 -1.89; In 34: 1.69 -1.08 -1.96; In 50: -0.92 -2.74 0.27; In 58: 2.67 0.40 1.27; O 141: -2.57 -1.49 -0.27; O 136: -2.04 0.86 2.06; In 40: 0.03 -1.05 3.04; O 162: 3.14 0.07 -0.82; O 100: 2.19 2.34 0.58; O 139: 1.51 1.11 -2.73; O 112: -0.38 3.33 -0.98; O 115: -1.53 -2.25 2.27; In 3: -3.16 -0.98 1.62; In 24: 2.24 -2.77 1.19; O 157: -0.02 3.36 1.85; In 4: -0.02 2.54 -2.98; O 170: 2.81 -2.64 -0.92; In 19: 3.01 2.16 -1.47; In 35: -1.97 1.04 -4.75", "about_this_form": ["In r²SCAN this form's highest filled level lies over the conduction edge or within 0.3 eV of it, so in a larger cell the band may take its electrons.", "Its H is bonded as at charge +1, and metals nearby trap the two further electrons. Except in Ga-rich films with no In, such forms nearly always lie over their site's form at +1 in HSE06, even with the Fermi level at the conduction edge.", "The film doesn't go back once this defect is undone, so its changes include a lasting rearrangement."], "atoms": [{"line": "O 1s of atom 137", "is": "a hydroxyl's O", "neighbours_(and_how_many_O_each_metal_has)": "In at 2.08 Å (5 O), In at 2.12 Å (5 O); H at 1.008 Å", "from_the_defect_Å": 1.01, "in_the_perfect_film": "In at 2.16 Å (5 O), In at 2.17 Å (6 O), In at 2.17 Å (5 O), In at 2.41 Å (6 O)", "moved_from_there_Å": 2.79, "initial-state_shift_in_r²SCAN_eV": 0.34, "of_which_the_change_from_the_perfect_film_eV": 0.32, "shift_with_the_hole_eV": {"r²SCAN": 1.03, "LAK": 1.15, "HSE06": 1.04}}, {"line": "In 3d of atom 4", "is": "a metal with a share of the trapped electrons", "neighbours": "O at 2.12, 2.18, 2.31 and 2.33 Å; nearest metal In at 3.03 Å", "from_the_defect_Å": 3.92, "in_the_perfect_film": "O at 2.12, 2.13, 2.14, 2.17, 2.20 and 2.44 Å; nearest metal In at 3.11 Å", "moved_from_there_Å": 0.52, "s_electrons_gained_in_r²SCAN": 0.14, "initial-state_shift_in_r²SCAN_eV": 0.42, "of_which_the_change_from_the_perfect_film_eV": 0.45, "shift_with_the_hole_eV": {"r²SCAN": -0.27, "LAK": -0.29, "HSE06": -0.33}}, {"line": "In 3d of atom 35", "is": "a metal with a share of the trapped electrons", "neighbours": "O at 2.08, 2.09, 2.18 and 2.25 Å; nearest metal In at 3.03 Å", "from_the_defect_Å": 5.25, "in_the_perfect_film": "O at 2.04, 2.10, 2.14, 2.16 and 2.17 Å; nearest metal Zn at 2.99 Å", "moved_from_there_Å": 0.24, "s_electrons_gained_in_r²SCAN": 0.06, "initial-state_shift_in_r²SCAN_eV": 0.41, "of_which_the_change_from_the_perfect_film_eV": 0.28, "shift_with_the_hole_eV": {"r²SCAN": -0.12, "LAK": -0.17, "HSE06": -0.16}}], "other_atoms_within_4_Å": {"columns": "the atom (and its neighbours), its distance from the defect in Å, its initial-state shift in r²SCAN, and the change in that from the perfect film, in eV", "rows": ["O 84 (In3) 1.61 0.05 0.27", "In 15 (5 O, was 6 O) 2.55 0.25 -0.02", "O 116 (In3) 2.58 -0.15 -0.67", "In 8 (5 O) 2.62 -0.07 -0.12", "In 34 (5 O) 2.81 0.09 -0.07", "In 50 (5 O, was 4 O) 2.90 0.00 -0.63", "In 58 (5 O) 2.98 0.17 0.14", "O 141 (In3) 2.99 -0.54 -0.31", "O 136 (In2Ga) 3.02 0.45 0.28", "In 40 (5 O) 3.22 0.07 0.21", "O 162 (In4) 3.25 -0.17 -0.12", "O 100 (In3) 3.26 -0.42 0.10", "O 139 (In4) 3.31 -0.13 -0.18", "O 112 (In4) 3.49 0.12 -0.04", "O 115 (In3) 3.54 0.00 -0.09", "In 3 (6 O) 3.68 0.10 -0.18", "In 24 (6 O, was 5 O) 3.76 -0.27 -0.29", "O 157 (In4) 3.84 0.70 0.25", "O 170 (In4) 3.97 -0.22 -0.23", "In 19 (6 O) 3.98 -0.60 -0.14"]}, "initial-state_shifts_in_r²SCAN_of_the_cell's_104_O_other_than_a_hydroxyl's": {"mean_change_from_the_perfect_film_of_the_11_within_4_Å_eV": -0.07, "greatest_eV": {"here": 0.95, "at_the_same_sites_in_the_perfect_film": 1.03}, "number_over_+0.8_eV": {"here": 2, "at_the_same_sites_in_the_perfect_film": 2}}, "rough_addition_to_the_shifts_beside_the_defect_if_it_were_alone,_with_no_background_or_free_carriers,_as_a_point_charge_in_the_film's_calculated_static_permittivity_eV": -0.18, "mean_seconds_for_one_hole_on_16_vCPUs,_with_the_last_two_starting_from_r²SCAN's_orbitals": {"the start in PBEsol": 346, "r²SCAN": 440, "LAK": 585, "HSE06": 3326}, "run_times": ["r²SCAN ground state, with core levels and field gradients, in VASP, 2 runs (177 to 178 atoms): 627 to 630 s each on 16 vCPUs (Intel Xeon).", "single points with a core hole in r²SCAN, then LAK, then HSE06, in VASP, 3 runs (178 atoms): 3,688 to 5,253 s each on 16 vCPUs (AMD EPYC).", "LAK ground state, with core levels and field gradients, in VASP (178 atoms): 752 s on 16 vCPUs (Intel Xeon).", "HSE06 ground state, with core levels and field gradients, in VASP (178 atoms): 3,270 s on 16 vCPUs (AMD EPYC)."]}